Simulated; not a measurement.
{"formula": "AgGaO2", "space_group": "R3m", "property": "spontaneous polarisation and its reversal", "method": {"name": "r²SCAN, by the Berry phase along a path from a relaxed non-polar structure, at 0 K", "program": "The DFT code, with our own scripts for that structure, the path, the branch and the barrier", "known_error": "In our tests on 22 ferroelectric phases, the polarisation at 0 K was typically 28% from the one measured at finite temperature and usually too high, by half or more in all five with barriers under 5 meV per atom. At worst it was 6.6 times the measured one in SrBi₂Ta₂O₉ and 3.5 times in Sn₂P₂S₆, or 1.9 and 2.3 times other published values, which we took up only after seeing those misses. No measurement tests the barrier or the field."}, "notes": ["The polarisation by this route is the change from the reference, a non-polar structure halfway to the reversed crystal, on the one branch that the Berry phase follows over 6 points of a path from there to the crystal, which are interpolated and not relaxed. It is the charge that this route carries, and one that moves other atoms, or turns whole molecules, can give another size or the opposite sign.", "The reference was relaxed with its symmetry held, and is given with its own axes, origin and order of sites.", "References were sought only in the crystal's primitive cell. An antipolar order that needs a larger cell wasn't tried, and could lie far lower, even below the crystal.", "The remaining notes are on the crystal's structure and ground state.", "r²SCAN puts Cu's and Ag's filled d levels too high, so such a compound's gap is typically 0.8 to 1.5 eV too narrow, and can close."], "caution": "Some of these results are doubtful; see the notes after them.", "structure": {"cell": {"a": 2.959, "c": 18.361}, "sites": [["Ag", "3a", 0, 0, 0], ["Ga", "3a", 0, 0, 0.162], ["O", "3a", 0, 0, 0.4366], ["O", "3a", 0, 0, 0.8821]], "relaxed_in": "r²SCAN", "starting_structure": "a calculated one from the Alexandria database"}, "values": {"spontaneous_polarisation_μC_per_cm2": null, "switching_barrier_upper_bound_meV_per_atom": 81.2, "polar_well_depth_upper_bound_meV_per_atom": -81.2, "ideal_switching_field_upper_bound_MV_per_cm": null, "polarisation_by_this_route_μC_per_cm2": 9.7, "its_components_along_the_axes_μC_per_cm2": {"c": 9.7}, "quanta_between_branches_μC_per_cm2": {"c": 634}, "shifts_along_the_polarisation_Å": {"Ag": 0.13, "Ga": 0.05, "O1": -0.04, "O2": 0.04}, "reference_band_gap_eV": 1.1, "reference_energy_above_the_crystal_meV_per_atom": -81.2, "reference_structure": {"space_group": "R-3m", "cell": {"a": 2.984, "c": 18.626}, "sites": [["Ag", "3a", 0, 0, 0], ["Ga", "3b", 0, 0, 0.5], ["O", "6c", 0, 0, 0.1128]]}}, "ground_state": {"method": "r²SCAN", "program": "dft", "energy_above_hull_meV_per_atom": 81, "magnetic_order": "none"}, "notes_on_the_results": {"notes": ["Those differ slightly, which adds to the error of any difference between the runs, and can by itself fail a check.", "The polarisation is given as this route's and not as the crystal's, since the route carries so little charge for its barrier that a field is unlikely to drive it.", "The shifts of the crystal's sites run from the reference to the crystal, and are measured from the mean of the O atoms. The largest shift in any direction is 0.86 Å, of Ag.", "Barrier to reversal: at most 81.2 meV per atom, which is the rise out of the reference, since that lies lower. The energy falls all the way to it, so the crystal is barely a minimum, if it is one at all. The points between the two are interpolated and not relaxed, and another route could be easier.", "No switching field is given, since the path doesn't rise clearly above the crystal.", "The path has a gap at every point that was calculated.", "The reference lies below the crystal, so the crystal is at best metastable.", "The remaining notes are on the crystal's structure and ground state.", "The crystal lies 81 meV per atom above another structure of this formula, one from the Materials Project in space group P6_3/mmc."]}, "run_times": {"this_property": ["r²SCAN relaxation, 3 runs (4 atoms): from 8 s (400 k-points, 2 steps) to 29 s (400 k-points, 8 steps) on 4 vCPUs (Intel Xeon), summing to 58 s.", "r²SCAN single point with band energies, 2 runs (4 atoms, 192 k-points): 6 s (bands at 314 k-points) and 9 s (bands at 46 k-points) on 4 vCPUs (Intel Xeon).", "r²SCAN single point with Berry-phase polarisation (4 atoms, 14×14×14 k-mesh): 1.7 min on 4 vCPUs (Intel Xeon).", "r²SCAN single point with Berry-phase polarisation, 5 runs (4 atoms, 14×14×14 k-mesh): 14 to 36 s each on 4 vCPUs (Intel Xeon), summing to 2.5 min.", "Together these used 22 vCPU-minutes."]}}